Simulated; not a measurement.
{"series": "RhF6* + Si* → RhF5* + SiF*, on the clean faces of conductors", "what_changes": "the face", "about": "These values are gathered from the members' own records, and the series may have further members that aren't given here. A pair of members is compared in the methods that have both. The methods disagree on it if two put it in opposite orders, each by more than any stated margin, and it's otherwise too close to tell if one is within that margin. Signs are counted likewise. A percentage is null where the mean size is within the margin. Agreement between methods doesn't show that they're right.", "quantities": [{"quantity": "the reaction's energy, in eV", "methods_and_checks": ["Plane-wave PAW DFT. rev-vdW-DF2 made the structures and vibrations, from starts that learned potentials proposed, and r²SCAN+rVV10, optB88-vdW and RPBE are single points on those structures. optB88-vdW is close kin to rev-vdW-DF2, so their agreement shows little, and RPBE has no dispersion, so it binds large fragments too weakly. A star marks what is adsorbed. Each fragment is alone in its cell on a clean face, where a film that grows is crowded and rough. Energies are electronic, with no zero-point energy unless they say so. Against 9 binding energies of H, O and small molecules on Ru, Rh and Ir, derived from measurements, the mean absolute error was 0.33 eV (29% of the mean size) in rev-vdW-DF2, 0.49 (43%) in r²SCAN+rVV10, 0.33 (29%) in optB88-vdW and 0.29 (25%) in RPBE. In rev-vdW-DF2, all of them were too strong. RPBE's error is mostly that of NH₃ and two alkanes, which it binds too weakly or not at all. In rev-vdW-DF2, 7 differences between them of over 0.2 eV (0.61 on average) were 25% off, and 100% had the right sign. So rev-vdW-DF2 missed our pass mark (0.2 eV and 25%, with differences under 50% off and 85% right in sign). Trends between faces are barely tested. No measured case had a halogen, a precursor or a large ligand, or was on Mo or a compound. In all 26 whole reactions that were checked against tabulated enthalpies (of metal halides, carbonyls and RuO₄), all four methods put the way from the gaseous precursor to the film too far uphill, by a mean 1.6 to 1.9 eV a molecule (47% to 57% of the mean size). Their spread doesn't show this error, and how it's shared among the steps is unknown."], "members": [{"member": "MnP-type RhSi(011)", "note": "RhF6* is taken as it lands from the gas, with no full bond from its Rh to the slab. A form with one may be much lower, and may be the one in which it lands on another face.", "rev-vdW-DF2": -2.44, "r²SCAN+rVV10": -2.67, "optB88-vdW": -2.39, "RPBE": -2.11}, {"member": "Rh(111)", "note": "RhF6* is taken as it lands from the gas, with no full bond from its Rh to the slab. A form with one may be much lower, and may be the one in which it lands on another face. RhF6* has a moment, but r²SCAN+rVV10 would make the whole slab a magnet. So that method ran without spin, and its energy includes rev-vdW-DF2's change with spin, of -0.07 eV.", "rev-vdW-DF2": -2.97, "r²SCAN+rVV10": -3.36, "optB88-vdW": -2.92, "RPBE": -2.65}], "agreement": {"margin": 0.05, "all methods but RPBE": {"on_each_member's_sign": {"agree": 2, "disagree": 0}, "on_each_pair's_order": {"agree": 1, "disagree": 0}}, "all methods": {"on_each_member's_sign": {"agree": 2, "disagree": 0}, "on_each_pair's_order": {"agree": 1, "disagree": 0}}, "r²SCAN+rVV10 against rev-vdW-DF2": {"on_each_member's_sign": {"agree": 2, "disagree": 0}, "on_each_pair's_order": {"agree": 1, "disagree": 0}, "mean_difference": -0.31, "mean_absolute_difference_as_percent_of_the_mean_size": 11.5, "mean_absolute_difference_in_changes_between_members_as_percent_of_their_mean_size": 30.2}, "optB88-vdW against rev-vdW-DF2": {"on_each_member's_sign": {"agree": 2, "disagree": 0}, "on_each_pair's_order": {"agree": 1, "disagree": 0}, "mean_difference": 0.05, "mean_absolute_difference_as_percent_of_the_mean_size": 1.8, "mean_absolute_difference_in_changes_between_members_as_percent_of_their_mean_size": 0.0}, "RPBE against rev-vdW-DF2": {"on_each_member's_sign": {"agree": 2, "disagree": 0}, "on_each_pair's_order": {"agree": 1, "disagree": 0}, "mean_difference": 0.325, "mean_absolute_difference_as_percent_of_the_mean_size": 12.0, "mean_absolute_difference_in_changes_between_members_as_percent_of_their_mean_size": 1.9}}}, {"quantity": "the barrier, as the rise from the reactants to the highest of them, the top and the products, in eV", "methods_and_checks": ["Plane-wave PAW DFT. rev-vdW-DF2 made the structures and vibrations, from starts that learned potentials proposed, and r²SCAN+rVV10, optB88-vdW and RPBE are single points on those structures. optB88-vdW is close kin to rev-vdW-DF2, so their agreement shows little, and RPBE has no dispersion, so it binds large fragments too weakly. A star marks what is adsorbed. Each fragment is alone in its cell on a clean face, where a film that grows is crowded and rough. Energies are electronic, with no zero-point energy unless they say so. Against 15 barriers of small molecules on Ru, Rh, Ir and NiAl, derived from measurements (three are those of functionals that match molecular beams, one of them RPBE), the mean absolute error was 0.41 eV (46% of the mean size) in rev-vdW-DF2, 0.50 (55%) in r²SCAN+rVV10, 0.35 (39%) in optB88-vdW and 0.16 (18%) in RPBE. On average rev-vdW-DF2 put the 7 from the gas 0.56 eV (77%) too low, the 5 splittings on the surface 0.29 eV (31%) too low and the 3 recombinations 0.28 eV (22%) too high. In rev-vdW-DF2, 29 differences between them of over 0.2 eV (0.87 on average) were 58% off, and 86% had the right sign. So rev-vdW-DF2 missed our pass mark (0.2 eV and 25%, with differences under 50% off and 85% right in sign). RPBE met it. Trends between faces are barely tested. No measured case had a halogen, a precursor or a large ligand, or was on Mo or a silicide. In all 26 whole reactions that were checked against tabulated enthalpies (of metal halides, carbonyls and RuO₄), all four methods put the way from the gaseous precursor to the film too far uphill, by a mean 1.6 to 1.9 eV a molecule (47% to 57% of the mean size). Their spread doesn't show this error, and how it's shared among the steps is unknown."], "members": [{"member": "MnP-type RhSi(011)", "note": "On the lowest proposed path DFT couldn't converge this step's saddle, so the barrier is only an estimate, which may be too high or too low. RhF6* is taken as it lands from the gas, with no full bond from its Rh to the slab. A form with one may be much lower, and may be the one in which it lands on another face. The minimum just before the top, with the reactants side by side, lies 0.16 eV below them apart, so the barrier from there is that much higher.", "rev-vdW-DF2": 0.0, "r²SCAN+rVV10": 0.0, "optB88-vdW": 0.01, "RPBE": 0.1}, {"member": "Rh(111)", "note": "RhF6* is taken as it lands from the gas, with no full bond from its Rh to the slab. A form with one may be much lower, and may be the one in which it lands on another face. RhF6* has a moment, but r²SCAN+rVV10 would make the whole slab a magnet. So that method ran without spin, and its energy includes rev-vdW-DF2's change with spin, of -0.07 eV. The top has a moment, but r²SCAN+rVV10 would make the whole slab a magnet. So that method ran without spin, and its energy includes rev-vdW-DF2's change with spin, of -0.03 eV.", "rev-vdW-DF2": 0.0, "r²SCAN+rVV10": 0.0, "optB88-vdW": 0.0, "RPBE": 0.11}], "agreement": {"margin": 0.05, "all methods but RPBE": {"on_each_member's_sign": {"agree": 0, "disagree": 0, "too_close_to_tell": 2}, "on_each_pair's_order": {"agree": 0, "disagree": 0, "too_close_to_tell": 1}}, "all methods": {"on_each_member's_sign": {"agree": 0, "disagree": 0, "too_close_to_tell": 2}, "on_each_pair's_order": {"agree": 0, "disagree": 0, "too_close_to_tell": 1}}, "r²SCAN+rVV10 against rev-vdW-DF2": {"on_each_member's_sign": {"agree": 0, "disagree": 0, "too_close_to_tell": 2}, "on_each_pair's_order": {"agree": 0, "disagree": 0, "too_close_to_tell": 1}, "mean_difference": 0.0, "mean_absolute_difference_as_percent_of_the_mean_size": null, "mean_absolute_difference_in_changes_between_members_as_percent_of_their_mean_size": null}, "optB88-vdW against rev-vdW-DF2": {"on_each_member's_sign": {"agree": 0, "disagree": 0, "too_close_to_tell": 2}, "on_each_pair's_order": {"agree": 0, "disagree": 0, "too_close_to_tell": 1}, "mean_difference": 0.005, "mean_absolute_difference_as_percent_of_the_mean_size": null, "mean_absolute_difference_in_changes_between_members_as_percent_of_their_mean_size": null}, "RPBE against rev-vdW-DF2": {"on_each_member's_sign": {"agree": 0, "disagree": 0, "too_close_to_tell": 2}, "on_each_pair's_order": {"agree": 0, "disagree": 0, "too_close_to_tell": 1}, "mean_difference": 0.105, "mean_absolute_difference_as_percent_of_the_mean_size": null, "mean_absolute_difference_in_changes_between_members_as_percent_of_their_mean_size": null}}}]}